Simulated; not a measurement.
{"formula": "FeNiPtCu", "space_group": "I-4m2", "property": "magnetic ground state among collinear orders", "method": {"name": "r²SCAN", "program": "dft", "known_error": "On metals of V to Ni other than oxides and halides in our tests, it told rightly whether a magnet has a net moment or is an antiferromagnet in 82 of 96, made strong magnets' net moments 14% too large on average, and gave moments to 13 of 22 that have no magnetic order. Its competing phases and elements may have used any of our builds. Put on one zero, their energies agreed within 0.13 meV per atom in nine of ten, but about one magnetic run in fifty ended in another state."}, "notes": ["The moments are spins alone, and a site's is that within a sphere whose radius is about 0.4 of its atom's shortest bond.", "The values with spin–orbit coupling rest on a further run, with no atom moved and the spins started along c. All the others leave it out.", "Moments that are too large can reverse the polarisation's sign, as they do in iron.", "r²SCAN puts the magnetic metals Cr, Fe and Co too low in energy beside many of their compounds, so one that has been made can seem unstable, most of all where that element is among its competing phases.", "In our tests r²SCAN made most magnetic metals' net moments too large, a few by over half. A weak moment can be several times too large, and even a large one may not be real."], "caution": "Some of these results are doubtful; see the notes after them.", "structure": {"cell": {"a": 3.755, "c": 7.062}, "sites": [["Fe", "2a", 0, 0, 0], ["Ni", "2c", 0, 0.5, 0.25], ["Pt", "2d", 0, 0.5, 0.75], ["Cu", "2b", 0, 0, 0.5]], "relaxed_in": "r²SCAN", "starting_structure": "a calculated one from the Alexandria database"}, "values": {"magnetic_order": "ferromagnetic", "kind_of_order_is_decided_in_this_method": true, "net_moment_μB_per_formula_unit": 4.2, "magnetisation_T": 0.98, "site_moments_μB": {"Fe": 3.3, "Ni": 0.71, "Pt": 0.33, "Cu": 0.05}, "spin_polarisation_at_fermi_level_percent": -44, "with_spin_orbit": {"sizes_of_spin_moments_μB": {"Fe": 3.28, "Ni": 0.69, "Pt": 0.32}, "net_spin_moment_μB_per_formula_unit": 4.14}, "without_it_on_the_same_k_points": {"sizes_of_spin_moments_μB": {"Fe": 3.29, "Ni": 0.7, "Pt": 0.32}, "net_spin_moment_μB_per_formula_unit": 4.16}, "list_of_orders_from_another_structure_or_filling": [{"order": "parallel spins", "energy_meV_per_magnetic_atom": 0}, {"order": "spins opposed in 1/4 of the Fe–Fe pairs at 4.14 Å and half at 5.86 Å", "energy_meV_per_magnetic_atom": 53}, {"order": "spins opposed in 2/3 of the Fe–Fe pairs at 4.14 Å and none at 5.86 Å", "energy_meV_per_magnetic_atom": 83}, {"order": "spins opposed in half of the Fe–Fe pairs at 4.14 Å and all at 5.86 Å", "energy_meV_per_magnetic_atom": 87}]}, "ground_state": {"method": "r²SCAN", "program": "dft", "energy_above_hull_meV_per_atom": 9}, "notes_on_the_results": {"notes": ["By their coarse meshes of k-points, the list's energies can be several meV off.", "The runs in the list of orders had another structure, spin state or filling of the orbitals than the ground state, so their energies don't measure the coupling of its spins.", "The polarisation is averaged over about 0.1 eV, and is negative since it favours the minority spin.", "The crystal's relaxation began in space group F-43m with 4 atoms in the primitive cell, and didn't keep that symmetry.", "This is the lowest state found from seven collinear starts. The list's distances and energies, per Fe or Ni atom, are from rougher runs with fewer k-points, on the structure to which parallel spins first relaxed. With the two compared states relaxed and with the full k-points, the best other state of short period (spins opposed in 2/3 of the pairs at 4.14 Å and none at 5.86 Å) lies 100 meV per Fe or Ni atom higher. An order that turns over less often, as with two layers up and two down, or unevenly, as with one spin in four, lies closer to parallel spins, at +53 meV per Fe or Ni atom in the rougher runs, but isn't counted as the best other state. At least one more order whose period is longer than the shortest in its direction lies closer too, and isn't counted either. The list leaves out further states, from +89 up.", "Parallel spins gain 127 meV per Fe or Ni atom by a distortion that changes the crystal's symmetry, to which an opposed order led, and the comparison allows for that."]}}